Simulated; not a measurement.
{"formula": "Nb2Fe2BiSb", "space_group": "Pm", "property": "electric field gradients and quadrupole couplings", "method": {"name": "r²SCAN", "program": "dft", "known_error": "In our tests on 74 crystals, 83 quadrupole couplings of various elements lay typically 10% from the measured ones, and within 25% four times in five, though small ones can be far off."}, "notes": ["The gradients are for atoms at rest. Vzz is the tensor's principal value of largest size. A coupling is the size of eQVzz/h, for the isotope's tabulated quadrupole moment Q (Stone, IAEA, INDC(NDS)-0833, 2021, and for Bi arXiv:2503.19488). A site's number counts its element's sites in the structure's order. The gradients are calculated with harder PAW data than usual, which can change the gradients at elements other than Bi by about a tenth.", "Spin–orbit coupling is left out, which can move the gradients at and beside Bi and Sb. In our tests it moved some heavy elements' by next to nothing, and Bi's in Bi₂Se₃ by over half.", "The remaining notes are on the crystal's structure and ground state.", "r²SCAN puts the magnetic metals Cr, Fe and Co too low in energy beside many of their compounds, so one that has been made can seem unstable, most of all where that element is among its competing phases."], "caution": "The crystal's structure or ground state is in some doubt; see the notes after the results.", "values": {"sites": {"Nb1": {"Vzz_1e21_V_per_m2": 0.77, "asymmetry": 0.25, "isotope": "93Nb", "quadrupole_coupling_size_MHz": 5.96, "highest_NQR_line_MHz": 0.988}, "Nb2": {"Vzz_1e21_V_per_m2": 0.89, "asymmetry": 0.4, "isotope": "93Nb", "quadrupole_coupling_size_MHz": 6.85, "highest_NQR_line_MHz": 1.13}, "Nb3": {"Vzz_1e21_V_per_m2": 1.56, "asymmetry": 0.55, "isotope": "93Nb", "quadrupole_coupling_size_MHz": 12.1, "highest_NQR_line_MHz": 1.96}, "Nb4": {"Vzz_1e21_V_per_m2": 0.53, "asymmetry": 0.62, "isotope": "93Nb", "quadrupole_coupling_size_MHz": 4.13, "highest_NQR_line_MHz": 0.667}, "Nb5": {"Vzz_1e21_V_per_m2": 0.7, "asymmetry": 0.31, "isotope": "93Nb", "quadrupole_coupling_size_MHz": 5.38, "highest_NQR_line_MHz": 0.889}, "Nb6": {"Vzz_1e21_V_per_m2": -1.43, "asymmetry": 0.59, "isotope": "93Nb", "quadrupole_coupling_size_MHz": 11.1, "highest_NQR_line_MHz": 1.79}, "Nb7": {"Vzz_1e21_V_per_m2": -0.63, "asymmetry": 0.7, "isotope": "93Nb", "quadrupole_coupling_size_MHz": 4.87, "highest_NQR_line_MHz": 0.778}, "Nb8": {"Vzz_1e21_V_per_m2": -0.74, "asymmetry": 0.29, "isotope": "93Nb", "quadrupole_coupling_size_MHz": 5.71, "highest_NQR_line_MHz": 0.946}, "Fe1": {"Vzz_1e21_V_per_m2": 0.46, "asymmetry": 0.05}, "Fe2": {"Vzz_1e21_V_per_m2": -0.43, "asymmetry": 0.26}, "Fe3": {"Vzz_1e21_V_per_m2": -0.95, "asymmetry": 0.55}, "Fe4": {"Vzz_1e21_V_per_m2": 0.55, "asymmetry": 0.06}, "Fe5": {"Vzz_1e21_V_per_m2": -0.2, "asymmetry": 0.07}, "Fe6": {"Vzz_1e21_V_per_m2": -0.58, "asymmetry": 0.6}, "Fe7": {"Vzz_1e21_V_per_m2": 0.82, "asymmetry": 0.74}, "Fe8": {"Vzz_1e21_V_per_m2": 0.67, "asymmetry": 0.56}, "Bi1": {"Vzz_1e21_V_per_m2": 2.65, "asymmetry": 0.21, "Vzz_axis": "at 86° to its shortest bond (to Fe)", "isotope": "209Bi", "quadrupole_coupling_size_MHz": 27.0, "highest_NQR_line_MHz": 4.49}, "Bi2": {"Vzz_1e21_V_per_m2": 2.89, "asymmetry": 0.43, "Vzz_axis": "at 87° to its shortest bond (to Fe)", "isotope": "209Bi", "quadrupole_coupling_size_MHz": 29.5, "highest_NQR_line_MHz": 4.84}, "Bi3": {"Vzz_1e21_V_per_m2": -1.67, "asymmetry": 0.37, "Vzz_axis": "at 25° to its shortest bond (to Fe)", "isotope": "209Bi", "quadrupole_coupling_size_MHz": 17.0, "highest_NQR_line_MHz": 2.81}, "Bi4": {"Vzz_1e21_V_per_m2": 4.59, "asymmetry": 0.5, "Vzz_axis": "towards a neighbouring Fe", "isotope": "209Bi", "quadrupole_coupling_size_MHz": 46.8, "highest_NQR_line_MHz": 7.65}, "Sb1": {"Vzz_1e21_V_per_m2": -0.69, "asymmetry": 0.28, "isotope": "121Sb", "quadrupole_coupling_size_MHz": 9.0, "highest_NQR_line_MHz": 2.66}, "Sb2": {"Vzz_1e21_V_per_m2": -1.4, "asymmetry": 0.22, "isotope": "121Sb", "quadrupole_coupling_size_MHz": 18.4, "highest_NQR_line_MHz": 5.47}, "Sb3": {"Vzz_1e21_V_per_m2": 1.61, "asymmetry": 0.32, "isotope": "121Sb", "quadrupole_coupling_size_MHz": 21.2, "highest_NQR_line_MHz": 6.24}, "Sb4": {"Vzz_1e21_V_per_m2": 1.96, "asymmetry": 0.21, "isotope": "121Sb", "quadrupole_coupling_size_MHz": 25.7, "highest_NQR_line_MHz": 7.65}}}, "structure": {"cell": {"a": 10.367, "b": 4.228, "c": 10.384, "beta": 109.52}, "sites": [["Nb", "1a", 0, 0, 0], ["Nb", "1a", 0.2452, 0, 0.7509], ["Nb", "1a", 0.4967, 0, 0.5037], ["Nb", "1a", 0.7462, 0, 0.2579], ["Nb", "1b", 0.1218, 0.5, 0.384], ["Nb", "1b", 0.3713, 0.5, 0.1277], ["Nb", "1b", 0.6201, 0.5, 0.876], ["Nb", "1b", 0.8742, 0.5, 0.6261], ["Fe", "1a", 0.0009, 0, 0.7515], ["Fe", "1a", 0.2442, 0, 0.5066], ["Fe", "1a", 0.5013, 0, 0.2576], ["Fe", "1a", 0.7464, 0, 0.0021], ["Fe", "1b", 0.124, 0.5, 0.1226], ["Fe", "1b", 0.3686, 0.5, 0.8741], ["Fe", "1b", 0.6169, 0.5, 0.624], ["Fe", "1b", 0.8726, 0.5, 0.3848], ["Bi", "1a", 0.2465, 0, 0.2547], ["Bi", "1a", 0.4966, 0, 0.0032], ["Bi", "1a", 0.7477, 0, 0.752], ["Bi", "1b", 0.8732, 0.5, 0.1294], ["Sb", "1a", 0.9965, 0, 0.5037], ["Sb", "1b", 0.1227, 0.5, 0.876], ["Sb", "1b", 0.3714, 0.5, 0.6283], ["Sb", "1b", 0.6211, 0.5, 0.3794]], "relaxed_in": "r²SCAN", "starting_structure": "a calculated one from the Open Quantum Materials Database"}, "ground_state": {"method": "r²SCAN", "program": "dft", "energy_above_hull_meV_per_atom": 141, "magnetic_order": "none"}, "notes_on_the_results": {"notes": ["By Löwdin's projections, Bi1's p orbital along the axis of Vzz holds 1.19 electrons, and the two across it 1.20 each on average; Bi2's p orbital along the axis of Vzz holds 1.19 electrons, and the two across it 1.20 each on average; Bi4's p orbital along the axis of Vzz holds 1.19 electrons, and the two across it 1.20 each on average. These counts move charge from anions to cations, so they compare only between sites with like neighbours, and to about 0.03 electron. In our tests an imbalance of under 0.2 electron followed the gradient poorly.", "The remaining notes are on the crystal's structure and ground state.", "Without spin–orbit coupling, a narrow gap in r²SCAN of a compound of Sb, Te, Hg or Tl can be too wide as well as too narrow."]}, "run_times": {"this_property": ["r²SCAN single point with electric field gradients (24 atoms, 100 k-points, 800 eV cutoff): 4.8 min on 16 vCPUs (Intel Xeon).", "r²SCAN single point (24 atoms, 100 k-points): 1.9 min on 16 vCPUs (Intel Xeon).", "Together these used 1.8 vCPU-hours."]}}